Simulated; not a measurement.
{"series": "on α-cristobalite SiO₂(101) with 4.9 single silanols per nm²: first ZnMe₂ binds at O–H and loses Me as CH₄; then H₂O replaces the grafted group's Me with OH, releasing CH₄; and in this step TiL₄ binds at the grafted group's O–H and loses L as HL", "what_changes": "the ligand L", "about": "These values are gathered from the members' own records, and the series may have further members that aren't given here. A pair of members is compared in the methods that have both. The methods disagree on it if two put it in opposite orders, each by more than any stated margin, and it's otherwise too close to tell if one is within that margin. Signs are counted likewise. A percentage is null where the mean size is within the margin. Agreement between methods doesn't show that they're right.", "quantities": [{"quantity": "the saddle's energy from the gas, in eV", "methods_and_checks": [{"for": ["Cl"], "about": "Plane-wave PAW DFT on slabs in VASP 6.6.1, with no zero-point terms. A learned potential proposed the structures, r²SCAN+rVV10 converged them, and any other method is a single point on those. This sort of step missed our check against measurements. Against 4 measured apparent activation energies, of silanes with silica's OH and of water with Al–CH₃, with zero-point terms added, r²SCAN+rVV10 was off by 0.27 eV on average (31% of their mean size), and too low in 2. On the same structures the error was 0.26 eV (30%) in HSE06-D3(BJ), 0.28 eV (33%) in rev-vdW-DF2, 0.48 eV (56%) in RPBE. Of 5 differences over 0.3 eV between those cases, r²SCAN+rVV10 had the right sign in 3, and was off by 0.45 eV (55%) on average. One reference was measured in supercritical CO₂, and one is our slope through two measured rates. No barrier of a metal precursor, or on a nitride, was checked. As a rough test of energies, one molecule's ligand exchanges in r²SCAN+rVV10 released this share of a whole cycle's measured heat, which includes the film's condensation: 72% for Al₂O₃. These checks, and any counts of repeated searches, are from calculations in our DFT code, another code. On our DFT code's structures for 81 cases, VASP's barriers and energies differed from that code's by a mean 0.016 eV in r²SCAN+rVV10 (1.4% of their mean size), by 0.009 eV or less in HSE06-D3(BJ) and RPBE (under 1%), and by 0.031 eV in rev-vdW-DF2 (3%). In the 38 quickest of 64 cases that were repeated whole, r²SCAN+rVV10's values differed by a median 0.013 eV (1%). But three of those searches ended with another path or site, and had values up to fourfold, or 1.5 eV, apart. RPBE has no dispersion term, so can put a state that dispersion binds, as it does a large adsorbed molecule, far too high. The methods' agreement is therefore also counted without it. A value “on a cluster” is a hybrid's on the slab, corrected to the named method on a cluster that is cut from it, and so isn't independent of that hybrid's."}, {"for": ["OMe (monomer)"], "about": "Plane-wave PAW DFT on slabs in VASP 6.6.1, with no zero-point terms. A learned potential proposed the structures, r²SCAN+rVV10 converged them, and any other method is a single point on those. This sort of step missed our check against measurements. Against 4 measured apparent activation energies, of silanes with silica's OH and of water with Al–CH₃, with zero-point terms added, r²SCAN+rVV10 was off by 0.27 eV on average (31% of their mean size), and too low in 2. On the same structures the error was 0.26 eV (30%) in HSE06-D3(BJ), 0.28 eV (33%) in rev-vdW-DF2, 0.48 eV (56%) in RPBE. Of 5 differences over 0.3 eV between those cases, r²SCAN+rVV10 had the right sign in 3, and was off by 0.45 eV (55%) on average. One reference was measured in supercritical CO₂, and one is our slope through two measured rates. No barrier of a metal precursor, or on a nitride, was checked. As a rough test of energies, one molecule's ligand exchanges in r²SCAN+rVV10 released this share of a whole cycle's measured heat, which includes the film's condensation: 72% for Al₂O₃. These checks, and any counts of repeated searches, are from calculations in our DFT code, another code. On our DFT code's structures for 81 cases, VASP's barriers and energies differed from that code's by a mean 0.016 eV in r²SCAN+rVV10 (1.4% of their mean size), by 0.009 eV or less in HSE06-D3(BJ) and RPBE (under 1%), and by 0.031 eV in rev-vdW-DF2 (3%). In the 38 quickest of 64 cases that were repeated whole, r²SCAN+rVV10's values differed by a median 0.013 eV (1%). But three of those searches ended with another path or site, and had values up to fourfold, or 1.5 eV, apart. RPBE has no dispersion term, so can put a state that dispersion binds, as it does a large adsorbed molecule, far too high. The methods' agreement is therefore also counted without it."}], "members": [{"member": "Cl", "note": "Its own record lists a doubt. It counts from a metastable hydroxide, unlike some other steps on grafted hydroxides, so a difference from those can be that of their forms.", "r²SCAN+rVV10": -0.66, "HSE06-D3(BJ)": -0.7, "rev-vdW-DF2": -0.44, "RPBE": 0.54, "ωB97M-V on a cluster": -0.71}, {"member": "OMe (monomer)", "note": "Its own record lists a doubt. It counts from a metastable hydroxide, unlike some other steps on grafted hydroxides, so a difference from those can be that of their forms. In such a lowest product the bridging O usually keeps an H, and the graft can gain a further bond to the surface, which the value includes.", "r²SCAN+rVV10": -1.02, "HSE06-D3(BJ)": -0.9, "rev-vdW-DF2": -0.78, "RPBE": 0.38}], "agreement": {"margin": 0.03, "all methods but RPBE and ωB97M-V on a cluster": {"on_each_member's_sign": {"agree": 2, "disagree": 0}, "on_each_pair's_order": {"agree": 1, "disagree": 0}}, "all methods": {"on_each_member's_sign": {"agree": 0, "disagree": 2}, "on_each_pair's_order": {"agree": 1, "disagree": 0}}, "HSE06-D3(BJ) against r²SCAN+rVV10": {"on_each_member's_sign": {"agree": 2, "disagree": 0}, "on_each_pair's_order": {"agree": 1, "disagree": 0}, "mean_difference": 0.04, "mean_absolute_difference_as_percent_of_the_mean_size": 9.5, "mean_absolute_difference_in_changes_between_members_as_percent_of_their_mean_size": 44.4}, "rev-vdW-DF2 against r²SCAN+rVV10": {"on_each_member's_sign": {"agree": 2, "disagree": 0}, "on_each_pair's_order": {"agree": 1, "disagree": 0}, "mean_difference": 0.23, "mean_absolute_difference_as_percent_of_the_mean_size": 27.4, "mean_absolute_difference_in_changes_between_members_as_percent_of_their_mean_size": 5.6}, "RPBE against r²SCAN+rVV10": {"on_each_member's_sign": {"agree": 0, "disagree": 2}, "on_each_pair's_order": {"agree": 1, "disagree": 0}, "mean_difference": 1.3, "mean_absolute_difference_as_percent_of_the_mean_size": 154.8, "mean_absolute_difference_in_changes_between_members_as_percent_of_their_mean_size": 55.6}}}, {"quantity": "the reaction energy, in eV", "methods_and_checks": [{"for": ["Cl"], "about": "Plane-wave PAW DFT on slabs in VASP 6.6.1, with no zero-point terms. A learned potential proposed the structures, r²SCAN+rVV10 converged them, and any other method is a single point on those. This sort of step missed our check against measurements. Against 4 measured apparent activation energies, of silanes with silica's OH and of water with Al–CH₃, with zero-point terms added, r²SCAN+rVV10 was off by 0.27 eV on average (31% of their mean size), and too low in 2. On the same structures the error was 0.26 eV (30%) in HSE06-D3(BJ), 0.28 eV (33%) in rev-vdW-DF2, 0.48 eV (56%) in RPBE. Of 5 differences over 0.3 eV between those cases, r²SCAN+rVV10 had the right sign in 3, and was off by 0.45 eV (55%) on average. One reference was measured in supercritical CO₂, and one is our slope through two measured rates. No barrier of a metal precursor, or on a nitride, was checked. As a rough test of energies, one molecule's ligand exchanges in r²SCAN+rVV10 released this share of a whole cycle's measured heat, which includes the film's condensation: 72% for Al₂O₃. These checks, and any counts of repeated searches, are from calculations in our DFT code, another code. On our DFT code's structures for 81 cases, VASP's barriers and energies differed from that code's by a mean 0.016 eV in r²SCAN+rVV10 (1.4% of their mean size), by 0.009 eV or less in HSE06-D3(BJ) and RPBE (under 1%), and by 0.031 eV in rev-vdW-DF2 (3%). In the 38 quickest of 64 cases that were repeated whole, r²SCAN+rVV10's values differed by a median 0.013 eV (1%). But three of those searches ended with another path or site, and had values up to fourfold, or 1.5 eV, apart. RPBE has no dispersion term, so can put a state that dispersion binds, as it does a large adsorbed molecule, far too high. The methods' agreement is therefore also counted without it. A value “on a cluster” is a hybrid's on the slab, corrected to the named method on a cluster that is cut from it, and so isn't independent of that hybrid's."}, {"for": ["OMe (monomer)"], "about": "Plane-wave PAW DFT on slabs in VASP 6.6.1, with no zero-point terms. A learned potential proposed the structures, r²SCAN+rVV10 converged them, and any other method is a single point on those. This sort of step missed our check against measurements. Against 4 measured apparent activation energies, of silanes with silica's OH and of water with Al–CH₃, with zero-point terms added, r²SCAN+rVV10 was off by 0.27 eV on average (31% of their mean size), and too low in 2. On the same structures the error was 0.26 eV (30%) in HSE06-D3(BJ), 0.28 eV (33%) in rev-vdW-DF2, 0.48 eV (56%) in RPBE. Of 5 differences over 0.3 eV between those cases, r²SCAN+rVV10 had the right sign in 3, and was off by 0.45 eV (55%) on average. One reference was measured in supercritical CO₂, and one is our slope through two measured rates. No barrier of a metal precursor, or on a nitride, was checked. As a rough test of energies, one molecule's ligand exchanges in r²SCAN+rVV10 released this share of a whole cycle's measured heat, which includes the film's condensation: 72% for Al₂O₃. These checks, and any counts of repeated searches, are from calculations in our DFT code, another code. On our DFT code's structures for 81 cases, VASP's barriers and energies differed from that code's by a mean 0.016 eV in r²SCAN+rVV10 (1.4% of their mean size), by 0.009 eV or less in HSE06-D3(BJ) and RPBE (under 1%), and by 0.031 eV in rev-vdW-DF2 (3%). In the 38 quickest of 64 cases that were repeated whole, r²SCAN+rVV10's values differed by a median 0.013 eV (1%). But three of those searches ended with another path or site, and had values up to fourfold, or 1.5 eV, apart. RPBE has no dispersion term, so can put a state that dispersion binds, as it does a large adsorbed molecule, far too high. The methods' agreement is therefore also counted without it."}], "members": [{"member": "Cl", "note": "Its own record lists a doubt. It counts from a metastable hydroxide, unlike some other steps on grafted hydroxides, so a difference from those can be that of their forms.", "r²SCAN+rVV10": -0.64, "HSE06-D3(BJ)": -0.79, "rev-vdW-DF2": -0.49, "RPBE": -0.18}, {"member": "OMe (monomer)", "note": "Its own record lists a doubt. In RPBE another of its products lies lower. It counts from a metastable hydroxide, unlike some other steps on grafted hydroxides, so a difference from those can be that of their forms. In such a lowest product the bridging O usually keeps an H, and the graft can gain a further bond to the surface, which the value includes.", "r²SCAN+rVV10": -0.84, "HSE06-D3(BJ)": -0.87, "rev-vdW-DF2": -0.64, "RPBE": 0.15}], "agreement": {"margin": 0.03, "all methods but RPBE": {"on_each_member's_sign": {"agree": 2, "disagree": 0}, "on_each_pair's_order": {"agree": 1, "disagree": 0}}, "all methods": {"on_each_member's_sign": {"agree": 1, "disagree": 1}, "on_each_pair's_order": {"agree": 0, "disagree": 1}}, "HSE06-D3(BJ) against r²SCAN+rVV10": {"on_each_member's_sign": {"agree": 2, "disagree": 0}, "on_each_pair's_order": {"agree": 1, "disagree": 0}, "mean_difference": -0.09, "mean_absolute_difference_as_percent_of_the_mean_size": 12.2, "mean_absolute_difference_in_changes_between_members_as_percent_of_their_mean_size": 60.0}, "rev-vdW-DF2 against r²SCAN+rVV10": {"on_each_member's_sign": {"agree": 2, "disagree": 0}, "on_each_pair's_order": {"agree": 1, "disagree": 0}, "mean_difference": 0.175, "mean_absolute_difference_as_percent_of_the_mean_size": 23.6, "mean_absolute_difference_in_changes_between_members_as_percent_of_their_mean_size": 25.0}, "RPBE against r²SCAN+rVV10": {"on_each_member's_sign": {"agree": 1, "disagree": 1}, "on_each_pair's_order": {"agree": 0, "disagree": 1}, "mean_difference": 0.725, "mean_absolute_difference_as_percent_of_the_mean_size": 98.0, "mean_absolute_difference_in_changes_between_members_as_percent_of_their_mean_size": 265.0}}}]}